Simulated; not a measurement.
{"formula": "C22H24La2O16", "space_group": "P-1", "property": "band gap", "method": {"name": "HSE06, without phonons or spin–orbit coupling, but for the values that name the coupling", "program": "dft"}, "notes": ["Coordinates of k are in the reciprocal axes of the conventional cell."], "caution": "The crystal's structure or ground state is in some doubt; see the notes after the results.", "structure": {"cell": {"a": 7.028, "b": 9.909, "c": 10.707, "alpha": 97.8, "beta": 109.84, "gamma": 104.6}, "sites": [["La", "2i", 0.253, 0.4086, 0.0725], ["H", "2i", 0.0454, 0.6688, 0.6978], ["H", "2i", 0.0317, 0.8651, 0.292], ["H", "2i", 0.1045, 0.396, 0.567], ["H", "2i", 0.1402, 0.5835, 0.4352], ["H", "2i", 0.1103, 0.8649, 1.0075], ["H", "2i", 0.2424, 0.1161, 0.9166], ["H", "2i", 0.2215, 0.7738, 0.1053], ["H", "2i", 0.1868, 0.8315, 0.5273], ["H", "2i", 0.2928, 0.655, 0.6958], ["H", "2i", 0.3614, 0.3176, 0.4445], ["H", "2i", 0.4301, 0.2353, 0.9018], ["H", "2i", 0.4166, 0.0411, 0.7209], ["C", "2i", 0.0157, 0.4726, 0.565], ["C", "2i", 0.1025, 0.1237, 0.216], ["C", "2i", 0.1383, 0.5959, 0.6953], ["C", "2i", 0.1354, 0.9564, 0.3774], ["C", "2i", 0.1765, 0.5377, 0.8212], ["C", "2i", 0.1865, 0.0935, 0.3537], ["C", "2i", 0.2224, 0.9381, 0.5091], ["C", "2i", 0.3202, 0.2111, 0.4624], ["C", "2i", 0.3524, 0.056, 0.6182], ["C", "2i", 0.3993, 0.1936, 0.595], ["C", "2i", 0.4706, 0.6756, 0.2927], ["O", "2i", 0.0769, 0.9513, 0.8731], ["O", "2i", 0.0374, 0.5146, 0.8733], ["O", "2i", 0.0899, 0.7969, 0.065], ["O", "2i", 0.2218, 0.2336, 0.1996], ["O", "2i", 0.3452, 0.2144, 0.9571], ["O", "2i", 0.3456, 0.5058, 0.873], ["O", "2i", 0.4013, 0.6876, 0.1682], ["O", "2i", 0.4324, 0.5544, 0.3188]], "relaxed_in": "r²SCAN+rVV10", "starting_structure": "a measured one from the Crystallography Open Database"}, "values": {"band_gap_eV": 4.63, "gap_type": "indirect", "valence_top_at": "zone-boundary point k = (0, 0.5, −0.5)", "conduction_bottom_at": "zone-boundary point k = (0.5, 0, 0)", "least_direct_gap_eV": 4.73, "least_direct_gap_at": "zone-boundary point k = (0, 0.5, −0.5)", "band_gap_with_spin_orbit_eV": 4.63}, "ground_state": {"method": "r²SCAN+rVV10", "program": "dft", "energy_above_hull_meV_per_atom": 113, "band_gap_eV": 3.79, "magnetic_order": "none"}, "notes_on_the_results": {"notes": ["Spin–orbit coupling doesn't change the gap in r²SCAN on this structure, and so is taken not to change HSE06's.", "The remaining notes are on the crystal's structure and ground state.", "The crystal's relaxation moved far from the starting structure."], "on_the_method": {"known_error": "In our tests on crystals other than halides to which it gave 4 to 6 eV, HSE06 missed 14 measured band gaps by 0.4 eV on average, nearly always too narrow, and 28 edges of absorption by as much, either way."}}, "run_times": {"this_property": ["HSE06 single point with band energies (64 atoms, 12 k-points, bands at 6 k-points): 39 s on 32 vCPUs (AMD EPYC).", "r²SCAN single point, 2 runs (64 atoms): 12 s (18 k-points) and 28 s (72 k-points) on 16 vCPUs (AMD EPYC).", "r²SCAN single point with band energies, 2 runs (64 atoms, 18 k-points): 20 s (bands at 29 k-points) and 28 s (bands at 77 k-points) on 16 vCPUs (AMD EPYC).", "r²SCAN+SOC single point with band energies (64 atoms, 18 k-points, with a search for the band edges over many further k-points): 54 s on 16 vCPUs (AMD EPYC).", "Together these used 59 vCPU-minutes.", "Of these, the runs added for a study of the band edges with spin–orbit coupling (methods run: r²SCAN, r²SCAN+SOC) used 38 vCPU-minutes.", "A calculation may also rest on runs that weren't added for it."]}}